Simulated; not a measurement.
{"formula": "CoP3", "space_group": "Im-3", "property": "point defect", "of": {"defect": "As on P's site"}, "method": {"name": "r²SCAN supercell at one k-point, searched from several starting structures in PBEsol, corrected for its size, and set against HSE06's band edges", "program": "VASP 6.6.1, with our DFT code for the band edges and the permittivity, and pydefect 0.10.1 for the correction", "known_error": "This sort of defect wasn't checked systematically, but donors' levels deeper than 0.1 eV were 0.4 eV from measured ones on average, and anion vacancies' 0.6 eV; formation energies were 0.5 eV off for Schottky and Frenkel pairs, nearly all in halides, and a like calculation of neutral oxygen vacancies was 0.8 eV off; those tests had no host whose gap r²SCAN closes."}, "notes": ["Charges from +2 to −2 were calculated, in a supercell of 64 atoms whose images lie 10.9 Å apart. There, at one mean-value k-point, away from Γ, VASP relaxed 15 defect structures with PBEsol, and then, with r²SCAN, the best at each charge that the defect held. A relaxation stops, often at its first step in the second functional, once it is predicted to gain under 4 meV more in the first or 8 meV in the second, and that gain is counted. One that runs out of steps may have up to 50 meV left. The size correction (after Kumagai and Oba) uses a static permittivity of 16.8, from our DFT code's perturbation theory with r²SCAN. That functional gives this crystal next to no gap, so the permittivity is a rough one, from a coarse k-mesh that avoids the points of high symmetry, and with the response to a field in HSE06.", "An electron that might trap itself beside it wasn't sought. Only the nearest neighbours are listed, so longer bonds may be left out. HSE06 may make the gap of a non-magnetic compound of Co far too wide, as it does pyrite's by over 1 eV, so levels may lie nearer one edge or both than is given. The edges' error also passes into the formation energies of charged states, and of those with a shallow or localised carrier."], "caution": "Some of these results are doubtful; see the notes after them.", "values": {"host_band_gap_eV": 0.19, "stable_charges": [0], "transition_levels": [], "formation_energy_with_fermi_level_at_valence_band_top_eV": {"0": 0.18}, "formation_energy_with_fermi_level_in_mid_gap_eV": 0.18, "growth_for_these_energies": {"favours_the_defect": "most", "chemical_potentials_from_elements_at_0_K_eV": {"As": -0.19, "P": -0.49}, "in_equilibrium_with": ["solid CoAs₃ from the Materials Project"]}}, "structure": {"cell": {"a": 7.69}, "sites": [["Co", "8c", 0.25, 0.25, 0.25], ["P", "24g", 0, 0.1455, 0.3478]], "relaxed_in": "r²SCAN", "starting_structure": "a measured one from the Crystallography Open Database"}, "ground_state": {"method": "r²SCAN", "program": "our DFT code", "energy_above_hull_meV_per_atom": 0, "magnetic_order": "none"}, "notes_on_the_results": {"notes": ["Aligned by the mean electrostatic potential, HSE06's valence-band top lies 0.15 eV below r²SCAN's, and its conduction-band bottom 0.14 eV above r²SCAN's, whose bands overlap by 0.10 eV with the supercell's settings. Since its bands meet or nearly do, r²SCAN's edges needn't be the same states as HSE06's, so whatever rests on them is rough. Unless it is said below, a deep level stays put while those edges move, so its depth changes by that edge's shift.", "The defect is neutral at every Fermi level, with no level in the gap.", "At a charge of 0, it has 2 Co at 2.27 Å and 2 P at 2.31 to 2.41 Å, where P had 2 Co at 2.22 Å and 2 P at 2.24 to 2.34 Å.", "The remaining notes are on the crystal's structure and ground state.", "The ground state's bands, in r²SCAN, touch or overlap only slightly, and that functional can close a real gap."]}, "run_times": {"this_property": ["Our DFT code, r²SCAN single point (16 atoms, 4×4×4 k-mesh): 7 s on 4 vCPUs (AMD EPYC).", "Our DFT code, HSE06 single point with band energies, 2 runs (16 atoms, 4×4×4 k-mesh): 35 s (bands at 1 k-point) and 47 s (bands at 2 k-points) on 16 vCPUs (AMD EPYC).", "Our DFT code, r²SCAN single point with band energies (16 atoms, 5×5×5 k-mesh, bands at 4 k-points): 6 s on 4 vCPUs (AMD EPYC).", "Our DFT code, r²SCAN DFPT permittivity and Born charges with their ground state (16 atoms, 32 k-points): 5.9 min on 4 vCPUs (AMD EPYC).", "Our DFT code, HSE06 DFPT permittivity and Born charges with their ground state (16 atoms, 32 k-points): 19 min on 16 vCPUs (AMD EPYC).", "Our DFT code, r²SCAN DFPT Γ-point phonons with their ground state (16 atoms, 32 k-points): 17 min on 16 vCPUs (AMD EPYC).", "pydefect, finite-size charge corrections, 12 runs: 3 to 4 s each on 4 vCPUs, summing to 37 s.", "Its runs, timed or not, include those on the perfect crystal, and any on an element, but not those behind its hull of competing phases."]}}